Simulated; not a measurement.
{"formula": "NiTa2O6", "space_group": "P4_2/mnm", "property": "sound speeds, the Debye temperature, and rough estimates of the thermal conductivity", "method": {"name": "Christoffel's equation for sound, starting from the crystal as relaxed in r²SCAN+D4", "program": "dft", "run_in": "r²SCAN+D4", "by_quantity": ["Debye temperature, longitudinal speed of sound, transverse speed of sound: r²SCAN+D4, from the elastic constants"], "in_general": "The elastic constants, from strained cells in the ground state's own method, give the speeds and the Debye temperature. Cahill's model gives the conductivity of a glass, and Slack's formula a rough one for the crystal, with no scattering calculated and the anharmonicity guessed from Poisson's ratio. In our test on 51 measured crystals, with r²SCAN's elastic constants, Slack's was typically off by a factor of 2.6, either way. The ground state's own program gives the stresses. Our own scripts fit the elastic constants to them, and apply the published formulas."}, "values": {"longitudinal_sound_speed_of_a_polycrystal_in_km/s": 6.32, "shear_sound_speed_of_a_polycrystal_in_km/s": 3.35, "Debye_mean_of_the_sound_speeds_in_km/s": 3.66, "highest_sound_speed_in_any_direction_in_km/s": 7.06, "lowest_sound_speed_in_any_direction_in_km/s": 2.28, "acoustic_impedance_of_a_polycrystal_in_MRayl": 53.7, "Debye_temperature_from_the_elastic_constants_in_K": 487, "least_lattice_thermal_conductivity_at_300_K_by_Cahill's_model_in_W/(m_K)": 1.2, "lattice_thermal_conductivity_at_300_K_by_Slack's_formula_in_W/(m_K)": 6.8}, "structure": {"cell": {"a": 4.718, "c": 9.076}, "sites": [["Ni", "2a", 0, 0, 0], ["Ta", "4e", 0, 0, 0.3313], ["O", "4f", 0.3089, 0.3089, 0], ["O", "8j", 0.2974, 0.2974, 0.3265]], "relaxed_in": "r²SCAN+D4", "starting_structure": "a measured one from the Crystallography Open Database"}, "notes_on_the_results": {"notes": ["Sound, from the elastic constants by the DFT code's r²SCAN+D4: in a polycrystal 6.32 km/s lengthwise and 3.35 in shear, from a bulk modulus of 212 GPa, a shear modulus of 95.1 GPa and a density of 8.49 g/cm³. Its acoustic impedance is 53.7 MRayl.", "The three waves' speeds in km/s are 5.63, 4.83 and 3.28 along a; 6.88, 3.28 and 3.28 along c. Over all directions they range from 2.28 to 7.06.", "Debye temperature: 487 K, from a mean speed of 3.66 km/s, which is over the single crystal's directions and weights the slowest waves most.", "Cahill's model gives 1.20 W/(m K) at 300 K for the conductivity that its lattice would have as a glass, which is roughly the least that it could have.", "Slack's formula gives 6.8 W/(m K) at 300 K, for 18 atoms in the primitive cell and a Grüneisen parameter of 1.81, which is only guessed from Poisson's ratio, 0.31. No scattering of phonons was calculated.", "A scan of these strained cells with the program dftd4 found no sharp step in D4."]}, "run_times": {"this_calculation": ["r²SCAN+D4 relaxation in a fixed cell for the elastic constants, 7 runs (36 atoms, 54 k-points, spin-polarised): from 1.7 min (3 steps) to 11 min (14 steps) on 16 vCPUs, summing to 38 min.", "dftd4, D4 dispersion coefficients under strain (36 atoms): 2 s on 4 vCPUs (AMD EPYC).", "Together these used 10 vCPU-hours."]}}